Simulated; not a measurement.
{"fragment": "CH3NC(CH3)NCH2", "formula": "C4H8N2", "face": "Ni₂Al₃(10-11)", "about": "Part of a network of reactions for the thermal atomic layer deposition of Ni2Al3 on itself. The slab was cut from the crystal at rev-vdW-DF2's lattice (a = 4.023, c = 4.895 Å), and is 8.5 Å thick, with its lowest 56% of atoms held and Al outermost. In rev-vdW-DF2 it had the lowest surface energy of 27 endings of 9 low-index faces that aren't polar, each in its smallest cell, at chemical potentials midway between those of the film's equilibria with its two neighbouring solids. In rev-vdW-DF2's tests of this slab with Cl, CO and an adatom, a finer k-mesh than the energies' moved an energy of adsorption by up to 0.01 eV (0.9%), a wider cell (where the site was the same) by 0.01 eV (0.9%), and more held layers by 0.04 eV (2.9%), where the percentages are of those energies' mean size.", "method": "Plane-wave PAW DFT. rev-vdW-DF2 made the structures and vibrations, from starts that learned potentials proposed, and r²SCAN+rVV10, optB88-vdW and RPBE are single points on those structures. optB88-vdW is close kin to rev-vdW-DF2, so their agreement shows little, and RPBE has no dispersion, so it binds large fragments too weakly. A star marks what is adsorbed. Each fragment is alone in its cell on a clean face, where a film that grows is crowded and rough. Energies are electronic, with no zero-point energy unless they say so. The slab is Al60Ni30, with its lowest 50 atoms held, in a cell of 1.21 nm² by 27.5 Å, with a dipole correction. Its k-mesh is 2×2 shifted for structures and 3×3 for energies, which are extrapolated from a Gaussian smearing of 0.2 eV. Each energy had a search for lower electronic states. rev-vdW-DF2's also tested for a magnet, and the other methods have spin only where it found one. Free molecules and solids were relaxed in rev-vdW-DF2 too, in cells and meshes of their own, and each method has one cutoff for them and the slab. Atoms count as bonded within 1.22 times the sum of their covalent radii plus 0.1 Å, and hollows of different stacking aren't told apart. Wavenumbers are with the slab held still, so by the reduced mass the stretch of a bond to one of its atoms is too low, by up to about half where that atom is much the lighter.", "search": "The learned potential PET-MAD relaxed 112 starts, which were made by docking it at random sites. It then tried 96 changes to the lowest. Another learned potential relaxed 144 more starts. DFT relaxed 4 of the proposed structures.", "known_errors": ["Against 9 binding energies of H, O and small molecules on Ru, Rh and Ir, derived from measurements, the mean absolute error was 0.33 eV (29% of the mean size) in rev-vdW-DF2, 0.49 (43%) in r²SCAN+rVV10, 0.33 (29%) in optB88-vdW and 0.29 (25%) in RPBE. In rev-vdW-DF2, all of them were too strong. RPBE's error is mostly that of NH₃ and two alkanes, which it binds too weakly or not at all. In rev-vdW-DF2, 7 differences between them of over 0.2 eV (0.61 on average) were 25% off, and 100% had the right sign. So rev-vdW-DF2 missed our pass mark (0.2 eV and 25%, with differences under 50% off and 85% right in sign). Trends between faces are barely tested. No measured case had a halogen, a precursor or a large ligand, or was on Mo or a compound.", "A random 75 early fragments were searched again, about three times as hard and from another seed. In rev-vdW-DF2 that found a state over 0.1 eV lower (3% of a mean formation energy) in 6 of them, by at most 0.8 eV. The larger ones among them had had about 50 to 65 starts on PET-MAD, where later ones have 112."], "adsorption_energy_eV": {"reaction": "CH3NC(CH3)NCH2(g) → CH3NC(CH3)NCH2*", "rev-vdW-DF2": -4.07, "r²SCAN+rVV10": -4.34, "optB88-vdW": -4.17, "RPBE": -2.93, "range": "1.41 eV, 36% of their mean size (0.27 eV without RPBE)", "signs": "agree"}, "formation_energy_eV": {"reaction": "4 CH4(g) + 2 NH3(g) → CH3NC(CH3)NCH2* + 7 H2(g)", "rev-vdW-DF2": 2.07, "r²SCAN+rVV10": 2.57, "optB88-vdW": 1.86, "RPBE": 3.85, "range": "1.99 eV, 77% of their mean size (0.71 eV without RPBE)", "signs": "agree"}, "desorption": {"about": "Whole, by detailed balance with an ideal gas, assuming that every collision sticks with no barrier, on 15 sites a nm². It may react sooner. The adsorbate's atoms vibrate harmonically on a rigid slab, with imaginary modes and those under 50 cm⁻¹ raised to that, which understates the entropy of what is loosely bound.", "°C": [200, 300, 400], "rev-vdW-DF2_zero_point_change_on_adsorbing_eV": 0.07, "free_energy_of_adsorption_at_10_Pa_eV": {"rev-vdW-DF2": [-2.53, -2.22, -1.91], "r²SCAN+rVV10": [-2.8, -2.49, -2.18], "optB88-vdW": [-2.62, -2.31, -2.01], "RPBE": [-1.39, -1.08, -0.77]}, "log10_rate_constant_per_s": {"rev-vdW-DF2": [-23.0, -15.6, -10.4], "r²SCAN+rVV10": [-25.9, -18.0, -12.5], "optB88-vdW": [-24.0, -16.4, -11.1], "RPBE": [-10.8, -5.6, -1.9], "range": [15.1, 12.4, 10.6], "range_without_RPBE": [2.9, 2.4, 2.1]}}, "in_rev-vdW-DF2": {"bonded": "C to 1 Al; N to 1 Al (×2)", "bonds_to_the_slab_Å": {"C1–Al(s)": [2.06], "N4–Al(s)": [1.95], "N10–Al(s)": [1.95]}, "own_bonds_Å": {"C1–N4": 1.47, "N4–C5": 1.34, "C5–C6": 1.5, "C5–N10": 1.34, "N10–C11": 1.46}, "bader_charge_e": -1.63, "bader_charges_e": {"C1": -0.28, "N4": -1.38, "C5": 1.01, "C6": 0.01, "N10": -1.37, "C11": 0.32}, "work_function_eV": {"clean": 3.87, "with_it": 3.29}, "largest_move_of_a_slab_atom_Å": 0.36, "wavenumbers_cm-1": "61 86 110 162 168 195 232 235 290 343 374 485 534 550 610 673 830 938 996 1007 1079 1084 1116 1135 1160 1342 1374 1399 1402 1418 1433 1444 1448 1491 2896 2901 2941 2956 2984 2990 3000 3062", "poses_and_their_eV_above_it_on_the_structures_mesh": [["C to 1 Al; N to 1 Al (×2)", 0.0], ["C to 1 Al; N to 1 Al (×2)", 0.3], ["C to 1 Al; N to 1 Al (×2)", 0.38]], "structure_Å": "C1 0.00 0.00 2.10; H2 0.34 0.70 2.88; H3 -1.01 -0.36 2.37; N4 0.95 -1.11 1.91; C5 2.05 -1.18 2.66; C6 2.03 -0.76 4.11; H7 1.00 -0.60 4.45; H8 2.49 -1.54 4.73; H9 2.61 0.16 4.27; N10 3.20 -1.58 2.09; C11 4.32 -1.94 2.95; H12 5.14 -2.33 2.32; H13 4.05 -2.74 3.67; H14 4.72 -1.08 3.51; Al(s) 0.00 0.83 0.21; Al(s) 0.68 -1.99 0.19; Al(s) 3.46 -1.26 0.19"}, "run_times": ["a search for a fragment's poses with the learned potential PET-MAD (104 atoms): 1,309 s on 16 vCPUs (Intel Xeon).", "relaxations with a learned potential, and not DFT (104 atoms): 18 s on one shared H100.", "rev-vdW-DF2 relaxation of a slab, 5 runs (90 to 104 atoms): 31 to 183 s each on 16 vCPUs (AMD EPYC).", "rev-vdW-DF2 single point on a slab, with a search for lower electronic states, 3 runs (90 to 104 atoms): 22 to 587 s each on 16 vCPUs (AMD EPYC, Intel Xeon).", "r²SCAN+rVV10 single point on a slab, with a search for lower electronic states, 2 runs (90 to 104 atoms): 155 to 209 s each on 16 vCPUs (AMD EPYC, Intel Xeon).", "optB88-vdW single point on a slab, with a search for lower electronic states, 2 runs (90 to 104 atoms): 94 to 123 s each on 16 vCPUs (Intel Xeon).", "RPBE single point on a slab, with a search for lower electronic states, 2 runs (90 to 104 atoms): 88 to 205 s each on 16 vCPUs (Intel Xeon).", "rev-vdW-DF2 force constants of an adsorbate by finite differences in the DFT code, 3 runs (104 atoms): 358 to 529 s each on 16 vCPUs (AMD EPYC)."]}